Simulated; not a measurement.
{"formula": "C8H5CuN7O2", "space_group": "P-1", "property": "one free layer's structure and bands, and the energy to peel it off the crystal", "method": {"name": "r²SCAN+rVV10, with HSE06 for the gap that is marked so", "program": "dft", "known_error": "Layers with moments or a Hubbard U are all but untested against measurement, and in our tests of r²SCAN+rVV10 on others its exfoliation energies lay within the wide scatter of measurements for three crystals and 35% under the one measurement for a fourth, the gaps of 11 monolayers were on average a fifth narrower than tunnelling spectra give on a substrate (which itself narrows them), and the ionisation energies of three dichalcogenides were within 0.15 eV of the usual values on a substrate, so that with the narrow gaps their affinities came out 0.4 to 0.6 eV too large, while wide-gap BN's ionisation energy was 1.5 eV too small. Those tests were all without HSE06."}, "notes": ["Here k is in the reciprocal vectors of the layer's cell.", "The layer's values leave out spin–orbit coupling.", "The free layer keeps the order of spins that it has within the crystal, and no other was tried.", "The shortest contact between the crystal's layers is N–H.", "The layer was relaxed with about 14 Å of vacuum between its images, keeping its symmetry, and wasn't tested for distortions or unstable vibrations. Its cell is converged to about 0.3% by its stress, with any steps made between relaxations in fixed cells.", "The space group and the ground state are the bulk crystal's, as are the sizes of the errors in the later notes, though their warnings about the method hold for the layer too.", "The remaining notes are on the crystal's structure and ground state.", "r²SCAN makes azides too stable beside N₂. So an azide can seem stable though the real one would release energy by giving off N₂.", "Without a U, the gap in r²SCAN+rVV10 of a compound with moments on an open d shell can be several times too narrow.", "r²SCAN+rVV10 can choose the wrong magnetic order, or give one to a crystal that really has none."], "caution": "Some of these results are doubtful; see the notes after them.", "values": {"exfoliation_energy_meV_per_Å2": 15.9, "exfoliation_energy_meV_per_atom": 26, "layer_band_gap_eV": 1.44, "layer_gap_is_direct": false, "layer_least_direct_gap_within_one_spin_eV": 1.7, "layer_valence_top_at": "k = (0, 0.5)", "layer_conduction_bottom_at": "Γ", "layer_band_gap_hse06_eV": 3.28, "layer_ionisation_energy_eV": 5.65, "layer_electron_affinity_eV": 4.22, "layer_magnetic_order": "ferromagnetic", "layer_net_moment_μB_per_formula_unit": 1.0, "layer_thickness_between_outermost_nuclei_Å": 5.95, "layer_strain_when_freed_percent": {"least": -3.6, "greatest": 1.0}, "layer_spacing_in_the_crystal_Å": 6.55, "shortest_contact_between_layers_Å": 2.36}, "structure": {"free_layer": {"layer_group_in_its_standard_setting": "p-1", "cell": {"a": 6.639, "b": 11.175, "gamma": 95.59}, "columns": ["element", "x", "y", "height_Å", "moment_within_its_sphere_μB"], "atoms": [["Cu", 0.0, 0.0, 0.0, 0.63], ["Cu", 0.5, 0.0, 0.0, 0.62], ["C", 0.5931, 0.2124, -2.131, 0.0], ["C", 0.726, 0.4287, -1.771, 0.0], ["C", 0.539, 0.4753, -1.741, 0.0], ["C", 0.9054, 0.5032, -1.635, 0.0], ["C", 0.5323, 0.5973, -1.515, 0.0], ["C", 0.8964, 0.6247, -1.417, 0.0], ["C", 0.7104, 0.6722, -1.324, 0.01], ["C", 0.7081, 0.8016, -0.948, 0.0], ["C", 0.2919, 0.1984, 0.948, 0.0], ["C", 0.2896, 0.3278, 1.324, 0.01], ["C", 0.1036, 0.3753, 1.417, 0.0], ["C", 0.4677, 0.4027, 1.515, 0.0], ["C", 0.0946, 0.4968, 1.635, 0.0], ["C", 0.461, 0.5247, 1.741, 0.0], ["C", 0.274, 0.5713, 1.771, 0.0], ["C", 0.4069, 0.7876, 2.131, 0.0], ["O", 0.8754, 0.8643, -1.01, 0.04], ["O", 0.5411, 0.8356, -0.573, 0.06], ["O", 0.459, 0.1644, 0.573, 0.06], ["O", 0.1245, 0.1357, 1.01, 0.04], ["N", 0.2376, 0.866, -2.974, 0.05], ["N", 0.2429, 0.9255, -2.047, -0.01], ["N", 0.6724, 0.1097, -2.005, 0.0], ["N", 0.7368, 0.303, -1.884, 0.0], ["N", 0.8688, 0.1393, -1.678, 0.0], ["N", 0.9106, 0.2538, -1.598, 0.0], ["N", 0.2498, 0.9906, -1.071, 0.06], ["N", 0.7502, 0.0094, 1.071, 0.06], ["N", 0.0894, 0.7462, 1.598, 0.0], ["N", 0.1312, 0.8607, 1.678, 0.0], ["N", 0.2632, 0.697, 1.884, 0.0], ["N", 0.3276, 0.8903, 2.005, 0.0], ["N", 0.7571, 0.0745, 2.047, -0.01], ["N", 0.7624, 0.134, 2.974, 0.05], ["H", 0.4372, 0.2221, -2.362, 0.0], ["H", 0.4, 0.4167, -1.841, 0.0], ["H", 0.0486, 0.465, -1.673, 0.0], ["H", 0.3886, 0.6353, -1.464, 0.0], ["H", 0.0333, 0.6846, -1.296, 0.0], ["H", 0.9667, 0.3154, 1.296, 0.0], ["H", 0.6114, 0.3647, 1.464, 0.0], ["H", 0.9514, 0.535, 1.673, 0.0], ["H", 0.6, 0.5834, 1.841, 0.0], ["H", 0.5628, 0.7779, 2.362, 0.0]], "relaxed_in": "r²SCAN+rVV10"}, "bulk_crystal": {"cell": {"a": 6.755, "b": 7.677, "c": 11.255, "alpha": 97.15, "beta": 106.22, "gamma": 113.14}, "sites": [["Cu", "1a", 0, 0, 0], ["Cu", "1d", 0.5, 0, 0], ["C", "2i", 0.0005, 0.1591, 0.3705], ["C", "2i", 0.0098, 0.3203, 0.5716], ["C", "2i", 0.1101, 0.7838, 0.5561], ["C", "2i", 0.1209, 0.9321, 0.7707], ["C", "2i", 0.2311, 0.1999, 0.428], ["C", "2i", 0.2421, 0.3661, 0.6257], ["C", "2i", 0.3001, 0.5416, 0.8456], ["C", "2i", 0.3536, 0.3039, 0.5556], ["O", "2i", 0.0209, 0.9988, 0.829], ["O", "2i", 0.3127, 0.9302, 0.8197], ["N", "2i", 0.2164, 0.88, 0.0418], ["N", "2i", 0.2377, 0.8215, 0.1369], ["N", "2i", 0.2568, 0.7641, 0.2265], ["N", "2i", 0.3337, 0.3125, 0.0888], ["N", "2i", 0.3706, 0.4855, 0.7535], ["N", "2i", 0.3963, 0.4191, 0.2025], ["N", "2i", 0.4825, 0.6682, 0.9446], ["H", "2i", 0.0752, 0.6316, 0.3728], ["H", "2i", 0.1224, 0.4901, 0.8377], ["H", "2i", 0.29, 0.8183, 0.6011], ["H", "2i", 0.3132, 0.1512, 0.3704], ["H", "2i", 0.4672, 0.6617, 0.3986]], "relaxed_in": "r²SCAN+rVV10", "starting_structure": "a measured one from the Crystallography Open Database"}}, "ground_state": {"method": "r²SCAN+rVV10", "program": "dft", "energy_above_hull_meV_per_atom": 350, "magnetic_order": "ferromagnetic", "kind_of_order_is_decided_in_this_method": false}, "notes_on_the_results": {"notes": ["The edges of the layer's gap belong to opposite spins.", "Where the edges lie is less sure than the gap, since other valleys may come close.", "In HSE06, by the DFT code, at the same positions and without spin–orbit coupling, the layer's gap is 3.28 eV. The crystal's gap in HSE06 is 3.26 eV.", "The remaining notes are on the crystal's structure and ground state.", "The magnetic order is undecided, since the lowest states are too close to rank with confidence."]}, "run_times": {"this_property": ["r²SCAN+rVV10 single point, 12 runs (46 atoms, spin-polarised): from 17 s to 30 s (both of those: 40 k-points) on 16 vCPUs (AMD EPYC), summing to 4.7 min.", "r²SCAN+rVV10 relaxation in a fixed cell, 10 runs (46 atoms, spin-polarised): from 45 s (8 k-points, cell with vacuum, 9 steps) to 78 s (40 k-points, 14 steps) on 16 vCPUs (AMD EPYC), summing to 11 min.", "r²SCAN+rVV10 single point with band energies, 2 runs (46 atoms, 8 k-points, spin-polarised, cell with vacuum): 79 s (bands at 55 k-points) and 84 s (bands at 33 k-points) on 16 vCPUs (AMD EPYC).", "HSE06 single point with band energies (46 atoms, 4 k-points, bands at 1 k-point, spin-polarised, cell with vacuum): 54 s on 32 vCPUs (AMD EPYC).", "HSE06 single point with band energies (46 atoms, 18 k-points, bands at 2 k-points, spin-polarised): 72 s on 16 vCPUs (AMD EPYC).", "Together these used 5.6 vCPU-hours."]}}